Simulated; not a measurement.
{"formula": "Li8CrS6", "space_group": "P6_3cm", "property": "effective masses", "method": {"name": "r²SCAN without spin–orbit coupling or phonons, as the bare bands' conductivity masses, averaged over each edge's carriers at 300 K", "program": "The DFT code and BoltzTraP2 26.3.1"}, "notes": ["A carrier's mass is the harmonic mean over directions.", "The distance to the next band is the least at one k-point, among the states within 0.1 eV of the edge.", "A density-of-states mass is that of one band with both spins which would hold as many carriers.", "The moments are held in their order, which a real crystal may have lost at 300 K. Another order, even of nearly the same energy, can halve or double a heavy mass.", "The remaining notes are on the crystal's structure and ground state.", "r²SCAN can choose the wrong magnetic order, or give one to a crystal that really has none."], "caution": "Some of these results are doubtful; see the notes after them.", "values": {"electron_mass_mₑ": 10, "electron_masses_by_direction_mₑ": {"in the ab plane": 9.0, "along c": 14}, "electron_density_of_states_mass_mₑ": 16, "effective_density_of_conduction_states_at_300_K_per_cm3": 1.5e+21, "conduction_bottom_at": "M", "distance_to_the_next_conduction_band_of_its_spin_eV": 0.0, "distance_to_the_conduction_bottom_of_the_other_spin_eV": 0.84, "hole_mass_mₑ": 2.2, "hole_masses_by_direction_mₑ": {"in the ab plane": 2.5, "along c": 1.9}, "hole_density_of_states_mass_mₑ": 2.6, "effective_density_of_valence_states_at_300_K_per_cm3": 1.1e+20, "valence_top_at": "M", "distance_to_the_next_valence_band_of_its_spin_eV": 0.02, "distance_to_the_valence_top_of_the_other_spin_eV": 0.56}, "structure": {"cell": {"a": 6.828, "c": 13.244}, "sites": [["Li", "4b", "1/3", "2/3", 0], ["Li", "6c", 0.3176, 0, 0.138], ["Li", "6c", 0.3749, 0, 0.7725], ["Cr", "2a", 0, 0, 0.4044], ["S", "2a", 0, 0, 0.2362], ["S", "4b", "1/3", "2/3", 0.1865], ["S", "6c", 0.3044, 0, 0.9526]], "relaxed_in": "r²SCAN", "starting_structure": "a calculated one from the Materials Project"}, "ground_state": {"method": "r²SCAN", "program": "dft", "energy_above_hull_meV_per_atom": 75, "magnetic_order": "ferromagnetic", "kind_of_order_is_decided_in_this_method": false}, "notes_on_the_results": {"notes": ["The gap of these bands, 1.36 eV, is well under HSE06's, 2.32, but HSE06 can overstate the gaps of such compounds, so either may be the nearer.", "The remaining notes are on the crystal's structure and ground state.", "The magnetic order is undecided, since the lowest states are too close to rank with confidence.", "The gap depends on the order: in r²SCAN and on the same k-points, another state, with opposed spins and no net moment, has a gap that is 0.06 eV wider.", "Without a U, the gap in r²SCAN of a compound with moments on an open d shell can be several times too narrow."], "on_the_method": {"known_error": "We have no test on magnets or on bands as narrow as its electrons', whose masses depend strongly on the functional, and whose real carriers often hop as small polarons."}}, "run_times": {"this_property": ["r²SCAN single point with band energies, 6 runs (30 atoms, 144 k-points, spin-polarised): from 22 s (bands at 1 k-point) to 3.5 min (bands at 320 k-points) on 16 vCPUs, summing to 9.4 min.", "BoltzTraP2, band interpolation and Boltzmann transport (30 atoms, 10 bands, 192 irreducible k-points): 4 s on 4 vCPUs (Intel Xeon).", "Together these used 2.5 vCPU-hours."]}}